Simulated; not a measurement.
{"formula": "SrAs2O6", "space_group": "P-31m", "property": "point defect", "of": {"defect": "interstitial Sr"}, "method": {"name": "HSE06 supercell at one k-point, with the atoms held where r²SCAN left them after a search in PBEsol, and corrected for its size", "program": "VASP 6.6.1, with our DFT code for the band gap and the permittivities, and pydefect 0.10.1 for the correction"}, "notes": ["Charges from +2 to 0 were calculated, in a supercell of 72 atoms whose images lie 9.7 Å apart. There, at one mean-value k-point, away from Γ, VASP relaxed seven defect structures with PBEsol, and then, with r²SCAN, the best at each charge that the defect held. A relaxation stops, often at its first step in the second functional, once it is predicted to gain under 4 meV more in the first or 8 meV in the second, and that gain is counted. One that runs out of steps may have up to 50 meV left. The size correction (after Kumagai and Oba) uses a static permittivity of 6.9 to 11.0 by axis.", "Only its likeliest places were calculated, so a lower one may have been missed. Only the nearest neighbours are listed, so longer bonds may be left out.", "The remaining notes are on the crystal's structure and ground state.", "The gap in r²SCAN is typically 20 to 30% too narrow, by our tests."], "caution": "Some of these results are doubtful; see the notes after them.", "values": {"host_band_gap_eV": 5.59, "stable_charges": [2, 0], "further_charges_may_be_stable": true, "transition_levels": [{"charges": "+2/0", "above_valence_band_eV": 3.9, "below_conduction_band_eV": 1.69}]}, "structure": {"cell": {"a": 4.871, "c": 5.461}, "sites": [["Sr", "1a", 0, 0, 0], ["As", "2d", "1/3", "2/3", 0.5], ["O", "6k", 0.3829, 0, 0.31]], "relaxed_in": "r²SCAN", "starting_structure": "a calculated one from the Materials Project"}, "ground_state": {"method": "r²SCAN", "program": "our DFT code", "energy_above_hull_meV_per_atom": 0, "magnetic_order": "none"}, "notes_on_the_results": {"notes": ["VASP then ran HSE06 on three of the defect's structures and on the perfect cell, with the atoms held. Those are the states that were stable in r²SCAN or might become so, and the hybrid hasn't tested any other charge. The valence-band top is the perfect cell's highest level, moved by r²SCAN's step from its k-point to the true top, and the gap of 5.6 eV is HSE06's by our DFT code.", "As the Fermi level rises through the gap, the defect's charge goes from +2 to 0. (+2/0) lies 3.90 eV above the valence-band top and 1.69 eV below the conduction-band bottom. It takes more than one electron at once (negative U), and there the charge +1 lies 0.47 eV higher. No negative state was found to be stable in the gap.", "Counting from the valence-band top, the study from r²SCAN's energies, in the same gap, has (+2/0) at 3.81 eV.", "At a charge of +2, it has 6 O at 2.38 Å. At a charge of 0, it has 6 O at 2.38 to 2.57 Å and 1 As at 2.76 Å.", "No run was made at a negative charge, since the search stops where PBEsol shows no level of the defect's own for more electrons, so such a state isn't ruled out.", "HSE06 often makes so wide a gap too narrow, by a few tenths of an eV or, in the widest, by over 2 eV, so levels may lie further from one edge or both than is given, and one just inside the true gap may be missed.", "Another form of this crystal is 1 meV per atom lower, so this one may be unstable to a distortion that this supercell can't hold."], "on_the_method": {"known_error": "This sort of defect wasn't checked systematically, but donors' levels deeper than 0.1 eV were 0.3 eV from measured ones on average, and anion vacancies' 0.5 eV."}}, "run_times": {"this_property": ["Our DFT code, r²SCAN single point (9 atoms, 96 k-points): 3 s on 4 vCPUs (AMD EPYC 9R45).", "Our DFT code, HSE06 single point with band energies (9 atoms, 4×4×4 k-mesh, bands at 5 k-points): 32 s on 16 vCPUs (Intel Xeon).", "Our DFT code, r²SCAN single point with band energies (9 atoms, 6×6×6 k-mesh, bands at 4 k-points): 6 s on 4 vCPUs (Intel Xeon).", "Our DFT code, r²SCAN DFPT Γ-point phonons, permittivity and Born charges with their ground state (9 atoms, 96 k-points, further k-points of its own for the field's response): 12 s on 16 vCPUs (AMD EPYC).", "pydefect, finite-size charge corrections, 9 runs: 2 to 4 s each on 4 vCPUs, summing to 22 s.", "Its runs, timed or not, include those on the perfect crystal, and the semilocal search for the defect's structures."]}}